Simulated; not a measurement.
{"material": "amorphous Dy₁O₀.₉₁N₀.₃₉ on GaN", "family": "amorphous insulators on GaN and silicon carbide", "design": {"channel": "GaN", "host": "Dy", "guest": null, "share": 0.3, "nitrogen": 0.3}, "what": "one cell of amorphous Dy₁O₀.₉₁N₀.₃₉", "formula": "Dy43N17O39", "method": "Quenched from the melt with the learned potential PET-MAD, which also gave the vibrations, and relaxed with its cell in r²SCAN (our DFT code). The gap with vibrations is from one snapshot, so its difference from the gap at rest is noisy. A gap is at Γ. It passes over one filled level for every 20 anions, and up to as many empty ones that are spread over fewer than ten atoms. The optical permittivity is from r²SCAN in VASP.", "check_against_measurements": {"summary": "Barriers for holes were compared with 18 photoemission values from three groups, mostly of simple oxides on GaN. A change of insulator within one group's values was 0.63 eV off, against 1.03 eV for predicting no change, but among the metal oxides alone it was hardly better than predicting no change. Barriers for electrons failed the same check (1.6 eV off, no better than no change), and oxynitrides, the interface's own dipole and the other properties are unchecked.", "properties": {"barrier for holes": {"bar": "missed, with an error in a change of 0.63 eV, where 0.5 was allowed and predicting no change gives 1.03", "least_change_taken_as_resolved": "0.65 eV"}}, "failed": {"barrier for electrons": "an error in a change of 1.63 eV, against a bar of 0.50 and 1.60 for predicting no change"}}, "known_limit": "Against 12 measured cases on GaN and SiC, ten of this method's conduction edges were within about 0.8 eV, as often high as low. MgO's was about 3 eV too low, and that of an oxide of Al and Ti 1.5 eV too high. So a change in the barrier for electrons between insulators was no better than predicting none. Where our DFT code holds a lanthanide's 4f shell in the core, it uses pslibrary's PAW files with an added f projector. That projector was set by agreement with VASP, so a repeat in VASP isn't wholly independent.", "caveats": ["The learned potential treated Dy as Y. DFT has Dy with its 4f shell in the core, so the edges leave out any 4f levels.", "By our own rule, a cell is partly crystallised if its cations' strongest Bragg peak is over half a perfect crystal's. Glassy ones have 0.15 to 0.4 of it, and some lie between.", "The hybrid's gaps of these glasses can miss those of real films by about 2 eV either way. Silica's is 9.9 eV against a measured 8.9 (Afanas'ev and Stesmans, 2000), and MgO's barriers on GaN are 2.3 eV for holes and 0.1 for electrons, against a measured 1.2 and 2.8 (Supardan and colleagues, 2019)."], "quench_ps": 13.8, "partly_crystallised": false, "density_g_cm3": 8.287, "optical_permittivity_zz": 4.671, "gap_ev": {"r2scan": 2.325, "hse06": 3.04, "dielectric_dependent_pbe0": 3.493, "dielectric_dependent_pbe0_with_vibrations": 3.011}, "cations": {"Dy": {"anions_around": 5.605, "median_bond_angstrom": 2.291}}, "largest_force_left_ev_angstrom": 0.06, "structure_from_learned_potential": {"lattice_angstrom": [[11.712, 0.0, 0.0], [0.0, 11.712, 0.0], [0.0, 0.0, 11.712]], "sites_fractional": [["O", 0.3113, 0.4333, 0.0541], ["Dy", 0.8664, 0.9115, 0.4718], ["N", 0.9864, 0.0293, 0.067], ["O", 0.5194, 0.5861, 0.4129], ["Dy", 0.421, 0.302, 0.4858], ["Dy", 0.9293, 0.4304, 0.8357], ["N", 0.0444, 0.2976, 0.5106], ["Dy", 0.5862, 0.4973, 0.2612], ["O", 0.4351, 0.1429, 0.1274], ["O", 0.0307, 0.6315, 0.4288], ["Dy", 0.8668, 0.6589, 0.0252], ["O", 0.8207, 0.2861, 0.763], ["Dy", 0.0474, 0.438, 0.3836], ["O", 0.2203, 0.001, 0.7413], ["N", 0.2635, 0.7321, 0.7348], ["Dy", 0.1529, 0.5456, 0.1181], ["Dy", 0.6622, 0.6087, 0.7753], ["Dy", 0.4774, 0.3568, 0.7853], ["N", 0.2807, 0.2068, 0.567], ["Dy", 0.2143, 0.3466, 0.915], ["O", 0.2118, 0.9259, 0.4737], ["O", 0.973, 0.0659, 0.5017], ["Dy", 0.6775, 0.4002, 0.9921], ["Dy", 0.0093, 0.214, 0.0976], ["N", 0.7888, 0.5333, 0.9157], ["O", 0.4357, 0.3782, 0.3087], ["O", 0.7406, 0.5815, 0.1878], ["O", 0.9714, 0.8131, 0.6267], ["N", 0.9244, 0.0531, 0.8048], ["Dy", 0.337, 0.8472, 0.882], ["Dy", 0.4105, 0.5858, 0.9972], ["N", 0.7615, 0.0675, 0.3251], ["Dy", 0.7054, 0.3637, 0.6304], ["N", 0.186, 0.2084, 0.0457], ["N", 0.5418, 0.2417, 0.628], ["N", 0.0767, 0.4764, 0.9541], ["Dy", 0.1121, 0.0784, 0.8811], ["O", 0.5578, 0.4822, 0.6763], ["O", 0.7826, 0.729, 0.4644], ["Dy", 0.3837, 0.9953, 0.4042], ["Dy", 0.1772, 0.3713, 0.6341], ["Dy", 0.7938, 0.1538, 0.9083], ["Dy", 0.9448, 0.1844, 0.6616], ["N", 0.5438, 0.7226, 0.6461], ["O", 0.043, 0.527, 0.7009], ["N", 0.9971, 0.7607, 0.9125], ["Dy", 0.1321, 0.6301, 0.843], ["O", 0.7734, 0.8119, 0.0921], ["Dy", 0.5898, 0.7422, 0.465], ["Dy", 0.8924, 0.8671, 0.7956], ["O", 0.7823, 0.2225, 0.5404], ["O", 0.4749, 0.9885, 0.5708], ["O", 0.5444, 0.4998, 0.9058], ["O", 0.86, 0.4695, 0.3705], ["O", 0.7194, 0.949, 0.583], ["O", 0.4864, 0.9738, 0.841], ["O", 0.6647, 0.0527, 0.0358], ["Dy", 0.8827, 0.2011, 0.393], ["Dy", 0.2611, 0.0545, 0.1318], ["O", 0.3123, 0.464, 0.7872], ["O", 0.4486, 0.5914, 0.1794], ["O", 0.8614, 0.2969, 0.006], ["Dy", 0.3883, 0.5946, 0.6523], ["O", 0.0882, 0.261, 0.7821], ["O", 0.3672, 0.2142, 0.8453], ["Dy", 0.1634, 0.861, 0.6433], ["O", 0.795, 0.529, 0.6675], ["Dy", 0.1286, 0.7962, 0.3523], ["Dy", 0.3807, 0.7716, 0.1904], ["O", 0.1954, 0.4273, 0.2666], ["Dy", 0.1498, 0.138, 0.4576], ["O", 0.2341, 0.6848, 0.0078], ["O", 0.9741, 0.5792, 0.1703], ["Dy", 0.9291, 0.6272, 0.5867], ["Dy", 0.3135, 0.3018, 0.1895], ["N", 0.6707, 0.3383, 0.1801], ["Dy", 0.0924, 0.8518, 0.0579], ["N", 0.4647, 0.7788, 0.0143], ["Dy", 0.6291, 0.8647, 0.9925], ["O", 0.2339, 0.6677, 0.2672], ["O", 0.7112, 0.8091, 0.8299], ["O", 0.2298, 0.891, 0.22], ["O", 0.5083, 0.1419, 0.3799], ["N", 0.3036, 0.4712, 0.5273], ["Dy", 0.5871, 0.8904, 0.6999], ["Dy", 0.6137, 0.16, 0.2203], ["Dy", 0.3739, 0.1032, 0.6894], ["Dy", 0.4938, 0.1249, 0.9536], ["O", 0.6132, 0.2541, 0.8956], ["Dy", 0.846, 0.4208, 0.1901], ["Dy", 0.3364, 0.5361, 0.3547], ["O", 0.472, 0.8467, 0.3398], ["N", 0.2212, 0.9532, 0.9784], ["O", 0.9752, 0.2963, 0.2583], ["Dy", 0.8683, 0.664, 0.3104], ["Dy", 0.8484, 0.9579, 0.181], ["O", 0.2599, 0.1394, 0.307], ["Dy", 0.6331, 0.1043, 0.5145], ["N", 0.9521, 0.8449, 0.2995]]}, "structure_after_r2scan": {"lattice_angstrom": [[11.389, 0.249, -0.36], [0.249, 11.65, 0.33], [-0.36, 0.33, 11.881]], "sites_fractional": [["O", 0.3216, 0.4477, 0.0668], ["Dy", 0.8621, 0.9264, 0.459], ["N", 0.9553, 0.0373, 0.0499], ["O", 0.6122, 0.5086, 0.4625], ["Dy", 0.4135, 0.2998, 0.4887], ["Dy", 0.9285, 0.4327, 0.8231], ["N", 0.0315, 0.3213, 0.5054], ["Dy", 0.6225, 0.4514, 0.2922], ["O", 0.4311, 0.1458, 0.1286], ["O", 0.0172, 0.6328, 0.4187], ["Dy", 0.8749, 0.6739, 0.9886], ["O", 0.8167, 0.2912, 0.7516], ["Dy", 0.0344, 0.4509, 0.3671], ["O", 0.2315, 0.0013, 0.7462], ["N", 0.2684, 0.7379, 0.7388], ["Dy", 0.1575, 0.56, 0.1093], ["Dy", 0.6627, 0.5982, 0.7856], ["Dy", 0.48, 0.3439, 0.792], ["N", 0.2702, 0.21, 0.5652], ["Dy", 0.2171, 0.3629, 0.9192], ["O", 0.2114, 0.9229, 0.4738], ["O", 0.9698, 0.0798, 0.4972], ["Dy", 0.6807, 0.3816, 0.9987], ["Dy", 0.007, 0.2073, 0.1031], ["N", 0.7934, 0.5212, 0.9271], ["O", 0.4453, 0.3708, 0.3078], ["O", 0.6559, 0.5178, 0.1226], ["O", 0.9747, 0.814, 0.6181], ["N", 0.9454, 0.0616, 0.7843], ["Dy", 0.3347, 0.8386, 0.8933], ["Dy", 0.4741, 0.5712, 0.0562], ["N", 0.7608, 0.0521, 0.3347], ["Dy", 0.6881, 0.3923, 0.6066], ["N", 0.1818, 0.2162, 0.0447], ["N", 0.535, 0.2408, 0.6355], ["N", 0.0761, 0.4945, 0.95], ["Dy", 0.1298, 0.1001, 0.8642], ["O", 0.5533, 0.4797, 0.6956], ["O", 0.7751, 0.7373, 0.447], ["Dy", 0.3811, 0.9915, 0.4177], ["Dy", 0.1731, 0.3861, 0.6319], ["Dy", 0.816, 0.1535, 0.8924], ["Dy", 0.937, 0.2025, 0.6399], ["N", 0.5457, 0.7117, 0.6337], ["O", 0.0473, 0.5382, 0.6962], ["N", 0.997, 0.777, 0.8913], ["Dy", 0.1283, 0.6446, 0.8356], ["O", 0.7852, 0.7862, 0.1148], ["Dy", 0.5898, 0.6982, 0.4577], ["Dy", 0.8841, 0.8861, 0.7625], ["O", 0.7661, 0.2435, 0.5206], ["O", 0.475, 0.9923, 0.5844], ["O", 0.538, 0.4835, 0.912], ["O", 0.8324, 0.4935, 0.3208], ["O", 0.7352, 0.9496, 0.6198], ["O", 0.5009, 0.953, 0.855], ["O", 0.6483, 0.0171, 0.0769], ["Dy", 0.8469, 0.2211, 0.3632], ["Dy", 0.2641, 0.0575, 0.1343], ["O", 0.3073, 0.4496, 0.7754], ["O", 0.4776, 0.6093, 0.2521], ["O", 0.8729, 0.2953, 0.9907], ["Dy", 0.3817, 0.5934, 0.6622], ["O", 0.0879, 0.2858, 0.7803], ["O", 0.361, 0.2037, 0.85], ["Dy", 0.1614, 0.876, 0.6431], ["O", 0.7981, 0.536, 0.6759], ["Dy", 0.1299, 0.801, 0.3535], ["Dy", 0.3754, 0.7749, 0.198], ["O", 0.1937, 0.4296, 0.2669], ["Dy", 0.1336, 0.1612, 0.4456], ["O", 0.2244, 0.708, 0.0105], ["O", 0.9666, 0.596, 0.1557], ["Dy", 0.9234, 0.638, 0.5759], ["Dy", 0.3114, 0.2997, 0.194], ["N", 0.7119, 0.2934, 0.2135], ["Dy", 0.089, 0.8671, 0.0427], ["N", 0.4726, 0.762, 0.0328], ["Dy", 0.6305, 0.8482, 0.998], ["O", 0.2301, 0.6695, 0.2625], ["O", 0.7208, 0.7877, 0.8451], ["O", 0.2131, 0.8944, 0.2161], ["O", 0.5061, 0.1377, 0.3944], ["N", 0.3108, 0.4811, 0.5249], ["Dy", 0.5837, 0.8732, 0.7006], ["Dy", 0.6047, 0.1397, 0.2354], ["Dy", 0.3763, 0.1056, 0.6939], ["Dy", 0.4937, 0.1045, 0.9646], ["O", 0.6176, 0.2288, 0.9109], ["Dy", 0.8571, 0.4394, 0.1532], ["Dy", 0.3355, 0.5283, 0.3472], ["O", 0.4627, 0.8406, 0.3515], ["N", 0.2305, 0.9639, 0.9814], ["O", 0.9773, 0.3065, 0.2516], ["Dy", 0.863, 0.6919, 0.2876], ["Dy", 0.8316, 0.9638, 0.1732], ["O", 0.2533, 0.1417, 0.3058], ["Dy", 0.6342, 0.1078, 0.5377], ["N", 0.9496, 0.8594, 0.3039]]}, "run_times": ["r²SCAN and HSE06 on the channel's crystal in our DFT code (4 atoms): 11 s on 16 vCPUs (Intel Xeon).", "melt, quench and vibrations of the glass with PET-MAD, 6 runs (99 atoms): 1,450 to 2,124 s each on 4 vCPUs (AMD EPYC).", "r²SCAN relaxation of the glass in our DFT code, 6 runs (99 atoms): 302 to 860 s each on 16 vCPUs (Intel Xeon).", "levels of the glass in our DFT code, once with HSE06 and twice with dielectric-dependent PBE0, 6 runs (99 atoms): 347 to 723 s each on 16 vCPUs (Intel Xeon).", "melt and quench of the insulator on the channel with PET-MAD, 10 runs (282 atoms): 694 to 2,727 s each on 16 vCPUs (AMD EPYC, Intel Xeon).", "r²SCAN relaxation of the stack in our DFT code, 10 runs (372 atoms): 492 to 1,086 s each on 16 vCPUs (Intel Xeon)."]}